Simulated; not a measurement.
{"formula": "Sr2NiCuGa2", "space_group": "Ibam", "property": "optical response and colour of a metal", "method": {"name": "r²SCAN", "program": "dft", "known_error": "In our tests on 21 metals, its reflectance near 633 nm missed the measured one by 4 percentage points in the median, but by 19 to 28 in copper, TiN and AuAl₂, and in an earlier test by 38 in VN."}, "notes": ["The spectrum is that of independent particles, without local fields or spin–orbit coupling. The free electrons' damping isn't calculated, but taken as 0.1 eV. The transitions between bands are smeared by 0.1 eV, and their lifetimes, which would smooth peaks and dips, are left out.", "A reflectance is a flat surface's at normal incidence, and the colour is that of its mirror reflection in daylight. They and ε are means over polarisations. The film is free-standing and has that mean ε, and the sunlight is AM1.5G. The sphere is far smaller than the wavelength, and a value for a range is a mean over photon energy.", "The lowest plasmon is taken as the first energy at which ε₁ rises through zero with an ε₂ under 2, or under 5 if that zero is sharp. The strongest peak of energy loss can lie far higher. Over 8 eV ε₁ often grazes zero, so the plasmon can be many eV wide, and another zero could have counted. Its energy hasn't been tested against measurement."], "structure": {"cell": {"a": 6.203, "b": 14.538, "c": 6.192}, "sites": [["Sr", "8j", 0.2471, 0.3433, 0], ["Ni", "4a", 0, 0, 0.25], ["Cu", "4b", 0.5, 0, 0.25], ["Ga", "8j", 0.2389, 0.0779, 0]], "relaxed_in": "r²SCAN", "starting_structure": "a calculated one from the Alexandria database"}, "values": {"unscreened_plasma_energy_of_free_electrons_eV": 3.61, "least_unscreened_plasma_energy_over_polarisations_eV": 2.56, "polarisation_of_plasmon_and_onset": "along c", "lowest_plasmon_eV": 11.52, "interband_onset_eV": null, "reflectance_percent": {"450 nm": 49, "550 nm": 54, "633 nm": 55, "650 nm": 56}, "permittivity_at_633_nm": {"ε1": -4.8, "ε2": 12}, "interband_ε2": {"0.5 eV": 54, "0.75 eV": 22, "1 eV": 18, "1.25 eV": 28, "1.5 eV": 16, "2 eV": 12, "3 eV": 6.3, "5 eV": 3.5}, "plasmonic_quality_−ε1/ε2_at_633_nm": 0.38, "colour_CIELAB": {"L*": 78, "a*": 0, "b*": 5, "C*": 5}, "sunlight_absorbed_by_an_opaque_piece_percent": 41, "daylight_through_a_10_nm_film_percent": 38, "width_of_hyperbolic_range_eV": 0.0, "absorption_of_a_small_sphere_in_water_um2_per_um3": {"400 to 700 nm": 29, "700 to 1350 nm": 7.0}, "mean_interband_ε2_from_800_to_2500_nm": 24}, "ground_state": {"method": "r²SCAN", "program": "dft", "energy_above_hull_meV_per_atom": 53, "magnetic_order": "none"}, "notes_on_the_results": {"notes": ["The free electrons' plasma energy is 3.61 eV (4.0 along a, 2.6 along b and 4.1 along c). The plasmon is given for light polarised along c, where the crystal conducts best. That polarisation's ε₁ first rises through zero at 5.05 eV, but with an ε₂ of 3.4 that is too damped to count as a plasmon. With such a loss a zero counts only if its width is under a fifth of its energy, and this one's width is 1.82 eV. The lowest zero that is sharp, or has little loss, is the plasmon at 11.52 eV.", "Up to 8 eV, the mean ε₂ of the transitions between bands has local peaks of 28 at 1.2 eV and 6.7 at 4.3 eV. For light polarised along c, the ε₂ of the transitions between bands is already over 1 at 0.3 eV, the lowest energy that is looked at, so no onset is given. A clear window, in which it stays under 1 just above the plasmon, is looked for only where the plasmon lies under 5 eV.", "At 633 nm, depending on the polarisation, it reflects 54% along a, 54% along b and 57% along c, a contrast of 3 points.", "Between 0.5 and 5 eV, a small sphere of it in water absorbs with its most prominent peak at 4.88 eV, where its cross-section for each volume is 98 μm² per μm³ and ε is −2.3 + 4.0i for the polarisation that absorbs most. The sphere's plasmon needs ε₁ near −3.5 and a small ε₂.", "From 5.02 eV to 5.83 eV, ε₁ is negative for one polarisation and positive for another, and that is the widest of several such stretches. But to count as hyperbolic it has to be larger in size than ε₂ in both, and no such range is 0.05 eV wide. Within that stretch it comes nearest at 5.24 eV, where ε is 0.30 + 4.1i along a, −1.1 + 4.1i along b and 0.44 + 3.8i along c."]}, "run_times": {"this_property": ["r²SCAN single point with independent-particle optics (12 atoms, 200 k-points, 100-point k-mesh for the optics, 194 bands, k·p interpolation between the k-points): 2.8 min on 4 vCPUs (AMD EPYC)."]}}